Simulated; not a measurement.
{"formula": "Cu2ZnIn2S5", "space_group": "Cm", "property": "large polarons", "method": {"name": "r²SCAN, by Fröhlich's model and Feynman's solution of it, from the band masses, the Born charges and the vibrations at Γ", "program": "dft", "known_error": "In our tests on six simple semiconductors and halides, the electrons' coupling lay within 20% of the value that follows from measurements in five (listed by Devreese, arXiv:cond-mat/0004497) and was half of it in CuCl (whose measured phonon we took from memory), and holes, edges of d or f bands and compounds of Pb, Bi or Po weren't tested."}, "notes": ["Spin–orbit coupling is left out. Where an edge is made of the levels of In, other than s levels, it can change that carrier's mass severalfold, and the other values change with the mass.", "Masses are in electron masses, at the polar phonons' energy from each band edge, and α is the Fröhlich coupling. The model leaves out short-range forces, which can trap a carrier whatever its α.", "Here k is in the reciprocal vectors of the cell that is given.", "The remaining notes are on the crystal's structure and ground state.", "r²SCAN puts Cu's and Ag's filled d levels too high, so such a compound's gap is typically 0.6 to 1.1 eV too narrow, and can close."], "caution": "Some of these results are doubtful; see the notes after them.", "values": {"electron_frohlich_coupling": 0.225, "electron_polaron_binding_meV": 7.9, "electron_polaron_mass_m_e": 0.11, "hole_frohlich_coupling": 0.716, "hole_polaron_binding_meV": 25, "hole_polaron_mass_m_e": 0.93, "mean_longitudinal_polar_phonon_meV": 35}, "structure": {"cell": {"a": 20.263, "b": 3.91, "c": 5.477, "beta": 105.68}, "sites": [["Cu", "2a", 0, 0, 0], ["Cu", "2a", 0.1998, 0, 0.2017], ["Zn", "2a", 0.4062, 0, 0.4154], ["In", "2a", 0.5965, 0, 0.6031], ["In", "2a", 0.8025, 0, 0.8183], ["S", "2a", 0.1005, 0, 0.3269], ["S", "2a", 0.3004, 0, 0.5311], ["S", "2a", 0.4963, 0, 0.7749], ["S", "2a", 0.7001, 0, 0.98], ["S", "2a", 0.9073, 0, 0.1755]], "relaxed_in": "r²SCAN", "starting_structure": "a calculated one from the Materials Project"}, "ground_state": {"method": "r²SCAN", "program": "dft", "energy_above_hull_meV_per_atom": 12, "magnetic_order": "none"}, "notes_on_the_results": {"notes": ["ε∞ is 8.13 and ε₀ is 11.2, and 1/ε∞ − 1/ε₀, as a mean over directions, is 0.0339. The longitudinal polar modes that screen most lie between 31 and 42 meV.", "Electrons, at Γ: the conductivity mass is 0.11, and α uses ⟨√m⟩² = 0.11. Summed over the polar modes, α is 0.23, and with a mean phonon of 35 meV the length √(ħ/2mω) is 31.5 Å. The polaron is bound by 7.9 meV, and its mass is 0.11.", "Holes, at the zone-boundary point k = (1, 0, 0): the conductivity mass is 0.76, and α uses ⟨√m⟩² = 1.2. Summed over the polar modes, α is 0.72, and with a mean phonon of 35 meV the length √(ħ/2mω) is 9.6 Å. The polaron is bound by 25.5 meV, and its mass is 0.93. With the band's anisotropy, the coupling is taken to add to the polaron's mass as α = 1.15 would in a round band. By direction and band, the masses run from about 0.30 to 9.3 or more, so one mass stands for them only roughly.", "With so narrow a calculated gap, ε∞ and a light band's mass can be far off, and the polarons' values with them."]}, "run_times": {"this_property": ["r²SCAN DFPT Γ-point phonons, permittivity and Born charges with their ground state (10 atoms, 192 k-points, further k-points of its own for the field's response): 1.8 min on 16 vCPUs (AMD EPYC).", "r²SCAN single point with band energies, 2 runs (10 atoms, 120 k-points, bands at 105 k-points): 14 to 15 s each on 16 vCPUs (AMD EPYC).", "Together these used 37 vCPU-minutes."]}}